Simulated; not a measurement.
{"formula": "UNbO5", "space_group": "P222_1", "property": "effective masses", "method": {"name": "r²SCAN+U without spin–orbit coupling or phonons, as the bare bands' conductivity masses, averaged over each edge's carriers at 300 K", "program": "The DFT code and BoltzTraP2 26.3.1"}, "notes": ["A carrier's mass is the harmonic mean over directions.", "The distance to the next band is the least at one k-point, among the states within 0.1 eV of the edge.", "The moments are held in their order, which a real crystal may have lost at 300 K. Another order, even of nearly the same energy, can halve or double a heavy mass.", "Values are capped at 50 mₑ. A heavier mass is only rough, and the interpolation's noise can make it far too light.", "These masses can depend strongly on the U, and with the same U two codes differed by a quarter in one of our tests. Real carriers in such a crystal may hop as small polarons, which are left out.", "In reality an actinide's 5f bands are much changed by spin–orbit coupling and by correlation, which are left out, so the figures for any edge that is made of them are only a rough guide.", "The remaining notes are on the crystal's structure and ground state.", "The ground state's moments on uranium are the spins alone, without the orbital moments that spin–orbit coupling brings. The real moments on uranium, and their order, may be quite different, or they may vanish.", "In our tests on UO₂, CeO₂ and CeF₃, the gap in r²SCAN+U was about 1 to 3 eV too narrow (against the measured gaps in Chen and Kaltsoyannis, J. Phys. Chem. C 126, 11426, 2022; Lukens et al., Chemical Science, 2023; and Itoh et al., Journal of Luminescence, 2009).", "With spin–orbit coupling a gap in r²SCAN+U is usually too narrow, so it needn't be nearer the real one than the gap without.", "r²SCAN+U can choose the wrong magnetic order, or give one to a crystal that really has none."], "caution": "Some of these results are doubtful; see the notes after them.", "structure": {"cell": {"a": 4.105, "b": 6.464, "c": 7.465}, "sites": [["U", "2c", 0, 0.4569, 0.25], ["Nb", "2a", 0.9174, 0, 0], ["O", "2a", 0.4877, 0, 0], ["O", "2c", 0, 0.0857, 0.25], ["O", "2d", 0.5, 0.4512, 0.25], ["O", "4e", 0.0104, 0.304, 0.5437]], "relaxed_in": "r²SCAN+U (U = 1 eV on uranium)", "starting_structure": "a calculated one from the Materials Project"}, "values": {"electron_mass_mₑ": 2.1, "electron_masses_by_direction_mₑ": {"along c": 1.2, "along b": 1.6, "along a": 25}, "electron_density_of_states_mass_mₑ": 3.2, "effective_density_of_conduction_states_at_300_K_per_cm3": 1.5e+20, "distance_to_the_next_conduction_band_of_its_spin_eV": 0.0, "hole_mass_mₑ": 43, "hole_masses_by_direction_mₑ": {"along a": 26, "along c": 35, "along b": "over 50"}, "hole_density_of_states_mass_mₑ": 18, "effective_density_of_valence_states_at_300_K_per_cm3": 2e+21, "distance_to_the_next_valence_band_of_its_spin_eV": 0.0}, "ground_state": {"method": "r²SCAN+U", "program": "dft", "energy_above_hull_meV_per_atom": 0, "magnetic_order": "antiferromagnetic"}, "notes_on_the_results": {"notes": ["Holes: 26.4 mₑ along a, 34.7 along c and 360 along b, with a harmonic mean of 43.2. Their density-of-states mass, with all bands and valleys, is 18.3 mₑ. At the edge's own wavevector, the next band of its spin lies 0.08 eV lower. Among the states within 0.1 eV of the edge, that vertical distance falls to zero.", "The gap of these bands, 1.81 eV, is well under HSE06's, 3.11, so their edges may be other states than the real ones, or have other shapes.", "The magnetic cell is twice as large as the crystal's primitive cell. That folds the bands, so the next band can be the same one, brought from another wavevector."], "on_the_method": {"known_error": "We have no test on magnets or on bands as narrow as its holes', whose masses depend strongly on the functional and the U, and whose real carriers often hop as small polarons."}}, "run_times": {"this_property": ["r²SCAN+U single point with band energies, 5 runs (28 atoms, 120 k-points, spin-polarised): from 53 s (bands at 36 k-points) to 12 min (bands at 320 k-points) on 16 vCPUs, summing to 30 min.", "BoltzTraP2, band interpolation and Boltzmann transport (28 atoms, 12 bands, 235 irreducible k-points): 5 s on 4 vCPUs (Intel Xeon).", "Together these used 8.1 vCPU-hours."]}}